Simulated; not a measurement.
{"formula": "Sc2MgAu3", "space_group": "P-3m1", "property": "relaxed structure and formation energy", "method": {"name": "r²SCAN", "program": "our DFT code", "known_error": "On alloys and other crystals with few anions or none in our tests, it missed measured formation enthalpies by 0.05 eV per atom and volumes by 1.5% on average. Its competing phases and elements may have used any of our builds. Put on one zero, their energies agreed within 0.13 meV per atom in nine of ten, but about one magnetic run in fifty ended in another state."}, "notes": ["A learned potential took the relaxation's first steps, and DFT finished it. No distortion of lower symmetry was looked for, except any that an order of spins or orbitals brings, so the crystal may be unstable against one.", "The values with spin–orbit coupling rest on a further run, with no atom moved. All the others leave it out. In our tests on six compounds, our DFT code and VASP differed by 0.01 eV per atom on average in the coupling's effect on the formation energy.", "The hull is built from a list of measured and predicted phases of these elements, in the same method. Most of those were relaxed by a learned potential and then loosely by DFT, which in a few left the potential's cell as it was.", "In our tests the cohesive energies of 22 transition metals missed by 0.4 eV per atom on average, and a compound carries its elements' errors in proportion.", "The states at the Fermi level are averaged over about 0.1 eV.", "A label such as Sc1 counts that element's sites, in the structure's order.", "The formation energy is relative to hcp Sc (ferromagnetic in r²SCAN, unlike the real metal; the moments lower that metal by about 40 meV per Sc atom), hcp Mg and fcc Au.", "Our list of phases has no other structure of this formula, so none was compared."], "values": {"formation_energy_eV_per_atom": -0.807, "energy_above_hull_meV_per_atom": 2, "cohesive_energy_eV_per_atom": 4.15, "band_gap_eV": 0.0, "states_at_fermi_level_per_eV_per_atom": 0.53, "unenhanced_sommerfeld_coefficient_mJ_per_K2_per_mol_of_atoms": 1.26, "density_g_per_cm3": 10.4, "volume_Å3_per_atom": 18.76, "magnetic_order": "none", "formation_energy_with_spin_orbit_eV_per_atom": -0.831, "band_gap_with_spin_orbit_eV": 0.0, "states_at_fermi_level_with_spin_orbit_per_eV_per_atom": 0.48, "dimensions_of_bonding": 3, "is_polar": false, "nearest_neighbours_Å": {"Mg–Au": 2.85, "Sc–Au": 2.86}, "neighbours": {"Sc1": "8 Au (6 at 2.86 and 2 at 2.88 Å) and 6 Sc at 3.41 Å", "Sc2": "8 Au (6 at 2.88 and 2 at 2.92 Å) and 6 Mg at 3.35 Å", "Sc3": "8 Au (4 at 2.86, 1 at 2.89 and 3 at 2.98 Å), 3 Mg at 3.29 Å and 3 Sc at 3.41 Å", "Mg": "8 Au at 2.85 to 3.01 Å and 6 Sc (3 at 3.29 and 3 at 3.35 Å)", "Au1": "5 Sc (3 at 2.86, 1 at 2.88 and 1 at 2.92 Å), 3 Mg at 2.90 Å and 6 Au (3 at 3.39 and 3 at 3.40 Å)", "Au2": "4 Mg (1 at 2.85 and 3 at 2.92 Å), 4 Sc (1 at 2.86 and 3 at 2.88 Å) and 6 Au (3 at 3.28 and 3 at 3.39 Å)", "Au3": "7 Sc (3 at 2.86, 1 at 2.89 and 3 at 2.98 Å), 1 Mg at 3.01 Å and 6 Au (3 at 3.22 and 3 at 3.40 Å)"}, "lowest_mixture_of_other_formulas": [{"formula": "Sc3MgAu4", "space_group": "R-3m", "share_of_atoms": 0.667, "formation_energy_eV_per_atom": -0.823, "structure_is_from": "Alexandria"}, {"formula": "ScMgAu2", "space_group": "Fm-3m", "share_of_atoms": 0.333, "formation_energy_eV_per_atom": -0.781, "structure_is_from": "the Materials Project"}], "energy_above_that_mixture_meV_per_atom": 2}, "structure": {"cell": {"a": 4.733, "c": 11.604}, "sites": [["Sc", "1a", 0, 0, 0], ["Sc", "1b", 0, 0, 0.5], ["Sc", "2d", "1/3", "2/3", 0.1753], ["Mg", "2d", "1/3", "2/3", 0.6673], ["Au", "2c", 0, 0, 0.2483], ["Au", "2d", "1/3", "2/3", 0.4218], ["Au", "2d", "1/3", "2/3", 0.9265]], "relaxed_in": "r²SCAN", "before_relaxation": {"source": "a calculated one from the Alexandria database", "space_group": "P-3m1", "cell": {"a": 4.768, "c": 11.682}, "sites": [["Sc", "1a", 0, 0, 0], ["Sc", "1b", 0, 0, 0.5], ["Sc", "2d", "1/3", "2/3", 0.1747], ["Mg", "2d", "1/3", "2/3", 0.6669], ["Au", "2c", 0, 0, 0.2488], ["Au", "2d", "1/3", "2/3", 0.4203], ["Au", "2d", "1/3", "2/3", 0.9251]]}}, "notes_on_the_results": {"notes": ["The relaxed crystal is itself among the listed phases, one from Alexandria.", "No lower state came from starting with parallel or opposed spins."]}, "run_times": {"relaxation_and_ground_state": ["The learned potential PET-MAD, first guess at the structure, which DFT may not use (12 atoms): 12 s on 4 vCPUs (AMD EPYC).", "Our DFT code, r²SCAN single point, 9 runs (12 atoms): from 8 s (144 k-points, light settings) to 20 s (540 k-points) on 4 vCPUs (AMD EPYC), summing to 2.3 min.", "Our DFT code, r²SCAN single point, 2 runs (24 atoms, 72 k-points, spin-polarised, light settings): 19 to 20 s each on 16 vCPUs (AMD EPYC).", "Our DFT code, r²SCAN relaxation (12 atoms, 243 k-points, 5 steps): 10 s on 16 vCPUs (AMD EPYC).", "Our DFT code, r²SCAN single point with band energies (12 atoms, 243 k-points, bands at 139 k-points): 12 s on 16 vCPUs (AMD EPYC).", "Our DFT code, r²SCAN single point with density of states (12 atoms, 72 k-points, 576-point k-mesh for the density of states): 18 s on 4 vCPUs (AMD EPYC).", "Our DFT code, r²SCAN+SOC single point with density of states (12 atoms, 72 k-points, 576-point k-mesh for the density of states): 24 s on 16 vCPUs (AMD EPYC).", "Together these used 34 vCPU-minutes."]}}